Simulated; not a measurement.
{"material": "I-42m Zr₃GeO₈(101) on monolayer WSe₂", "what": "A dielectric film's permittivity, and the inverse capacitance of its ideal interface, calculated in r²SCAN+rVV10", "check_against_measurements": "The interface capacitance from this method failed its check against measurements, so it is only an ideal, abrupt interface's and shouldn't be taken for a real device's. On six measured capacitors it did worse than guessing, being about 60 m²/F too low for two of amorphous Al₂O₃, for which sapphire stood in, and from 7 too low to 9 too high for the others. The permittivities were far better than guessing, but also missed the bars that were set beforehand: the static one through a few crystals with soft modes, and the electronic one narrowly.", "cell": {"method": "Both lattices are from r²SCAN+rVV10 in VASP, and the channel is strained to fit the film. This is the pair's smallest fit, whose faces needn't be those that would grow. The learned potential PET-MAD, with D3's dispersion, relaxed 48 placings and chose the endings and how the two lie, on a thicker channel that was then cut to one layer. r²SCAN+rVV10 in our DFT code then relaxed the stack to 0.01 eV/Å, within any symmetry that it nearly had, and with the channel's furthest plane of atoms held where that potential left it. The DFT runs have no spin. It wasn't searched for unstable modes, and nothing tests whether the two would react.", "film": {"bulk_lattice_lengths_A": [5.009, 5.009, 10.454], "atoms": 240, "thickness_between_outer_atoms_A": 22.1, "plane_at_the_interface_before_relaxing": "4 Zr and 4 O"}, "channel": {"bulk_lattice_lengths_A": [3.299, 3.299, 13.083], "atoms": 36, "thickness_between_outer_atoms_A": 3.3, "plane_at_the_interface_before_relaxing": "12 Se", "strain_in_the_plane": "+1.4% and +1.2%"}, "shortest_distance_across": "2.89 Å, from the channel's Se to the film's O"}, "warnings": ["The film meets the channel with a bare cut of its crystal, whose atoms lack neighbours. A real, passivated face may lie further off, and each Å of vacuum adds 11.3 m²/F."], "definitions": "The permittivity is along the film's normal. For a film of thickness t, 1/C per area is t/(ε ε₀) plus this one interface's inverse capacitance, and a capacitor's other interface adds its own. t counts from where the film would begin if all its atoms had the density of its middle, and each Å by which that plane is moved into the film adds 11.29/ε m²/F. A negative value only means that the film acts thinner than t. The added oxide thickness is the same quantity in Å of SiO₂. The channel's quantum capacitance is left out, and is a further term in series, which can be far larger. Here t counts from 2.19 Å above the channel's highest atom. Our DFT code's own output counts t from the input's dielectric_boundary, midway between the two sides, so it prints another value.", "with_relaxed_ions": {"method": "r²SCAN+rVV10, on 3×3 k-points with 0.026 eV of Fermi–Dirac smearing. A charged sheet over the film draws in 3×10¹² electrons per cm², and the values come from a straight line through the potential's change in the film. The ions relax in its field, at 0 K, with the film free along its normal and in shear but clamped in its plane. Constant forces cancel those that the first relaxation left.", "program": "Our DFT code (PAW, 500 eV)", "known_error": "The permittivity was a median of 4% from measurements at room temperature, on 39 crystals, but four of the five measured above 30 came out 18 to 110% too high. The inverse capacitance failed its check, and in trials on about 40 stacks a thicker film, a tighter relaxation or an electrode's finer k-mesh moved it by up to 0.8 m²/F, but for one that then fell into another structure.", "warnings": ["Some of these results are doubtful; see the notes after them."], "errors_from_the_lines_bend_and_any_leak_alone": {"permittivity": 0.6, "inverse_capacitance_m2_per_F": 0.1}, "static_permittivity": 26.2, "inverse_interface_capacitance_m2_per_F": 8.0, "added_oxide_thickness_A": 2.8, "notes_on_the_results": {"warnings": ["The gate stack's results may be inaccurate because the permittivity varies by 2.4% near the middle of the film. Use a thicker film of one material."]}}, "with_frozen_ions": {"method": "r²SCAN+rVV10, on 3×3 k-points with 0.026 eV of Fermi–Dirac smearing. A charged sheet over the film draws in 3×10¹² electrons per cm², and the values come from a straight line through the potential's change in the film. The ions are frozen.", "program": "Our DFT code (PAW, 500 eV)", "known_error": "The permittivity was 5% too high on average, against 36 measured crystals. This inverse capacitance wasn't compared with measurements. A k-mesh twice as fine moved it by up to 0.3 m²/F on ten electrodes. VASP repeated it within 0.5 on five of the six stacks that had a value in both codes.", "errors_from_the_lines_bend_and_any_leak_alone": {"permittivity": 0.004, "inverse_capacitance_m2_per_F": 0.02}, "electronic_permittivity": 4.86, "inverse_interface_capacitance_m2_per_F": 9.1, "added_oxide_thickness_A": 3.2}, "bulk_crystal": {"method": "The dielectric response of the film's bulk crystal in r²SCAN+rVV10, along the film's normal, at 0 K and in a fixed cell", "program": "our DFT code", "known_error": "Against measurements, the electronic value was 5% too high on average (41 crystals). The static one was a median of 5% off (43), but up to 60% too high where a mode is soft, and over three times too high in rutile.", "pressure_at_this_lattice_GPa": -0.3, "static_permittivity": 24.4, "electronic_permittivity": 4.86}, "structure": {"about": "As relaxed above. The first 240 atoms are the film's.", "cell_in_the_plane_A": [[-10.018, 0.0], [0.0, -11.592]], "symbols": "O Zr O O Zr O O Ge O O Zr O O Zr O O Zr O O Ge O O Zr O O Zr O O Zr O O Ge O O Zr O O Zr O O Zr O O Ge O O Zr O O Zr O O Zr O O Ge O O Zr O O Zr O O Zr O O Ge O O Zr O O Zr O O Zr O O Ge O O Zr O O Zr O O Zr O O Ge O O Zr O O Zr O O Zr O O Ge O O Zr O O Zr O O Zr O O Ge O O Zr O O Zr O O Zr O O Ge O O Zr O O Zr O O Zr O O Ge O O Zr O O Zr O O Zr O O Ge O O Zr O O Zr O O Zr O O Ge O O Zr O O Zr O O Zr O O Ge O O Zr O O Zr O O Zr O O Ge O O Zr O O Zr O O Zr O O Ge O O Zr O O Zr O O Zr O O Ge O O Zr O O Zr O O Zr O O Ge O O Zr O O Zr O O Zr O O Ge O O Zr O Se W Se Se W Se Se W Se Se W Se Se W Se Se W Se Se W Se Se W Se Se W Se Se W Se Se W Se Se W Se", "positions_A": "-3.50 -0.61 33.90; -2.18 -4.92 33.25; -1.52 -3.09 33.57; -3.80 -3.51 32.58; -2.51 -1.68 32.54; -0.91 -0.36 32.08; -6.07 -5.06 31.61; -4.88 -3.78 31.23; -6.00 -2.55 30.67; -3.45 -1.75 30.67; -4.99 -0.48 30.15; -3.86 -4.31 29.89; -6.52 -4.76 29.10; -2.46 -2.81 29.00; -1.50 -0.89 28.84; -3.93 -1.37 28.15; -4.98 -5.17 27.87; -3.48 -3.87 27.39; -6.06 -3.03 27.30; -4.98 -1.73 26.75; -1.03 -0.43 26.19; -5.97 -5.38 26.10; -2.47 -4.09 25.62; -3.91 -2.11 25.38; -1.49 -2.58 24.66; -2.47 -0.65 24.49; -4.00 -4.52 24.33; -6.42 -4.99 23.60; -4.98 -3.00 23.37; -3.46 -1.73 22.88; -1.04 -0.87 22.79; -2.47 -5.37 22.23; -3.53 -4.06 21.67; -5.96 -3.21 21.59; -2.47 -1.93 21.10; -6.40 -5.75 20.88; -1.47 -0.41 20.15; -4.97 -4.29 19.99; -4.00 -2.36 19.80; -1.43 -2.82 19.13; -5.00 -0.86 18.83; -5.94 -5.43 18.39; -3.53 -4.52 18.26; -2.45 -3.22 17.74; -3.52 -1.95 17.13; -0.97 -1.03 17.01; -5.02 -5.53 16.57; -6.23 -3.62 16.54; -3.92 -4.07 15.51; -4.99 -2.17 15.48; -3.99 -0.27 15.26; -1.43 -0.74 14.38; -2.60 -4.75 14.10; -6.13 -3.34 14.04; -3.88 -2.21 13.48; -2.51 -1.14 13.00; -5.95 -5.47 12.55; -3.50 -4.55 12.36; -5.21 -3.49 12.32; -1.52 -1.96 11.79; -1.00 -6.40 33.90; -9.69 -10.72 33.25; -9.04 -8.89 33.57; -1.29 -9.31 32.58; 0.00 -7.48 32.54; -8.42 -6.16 32.08; -3.56 -10.86 31.61; -2.37 -9.58 31.23; -3.50 -8.35 30.67; -0.95 -7.54 30.66; -2.48 -6.27 30.15; -1.36 -10.11 29.89; -4.02 -10.55 29.10; -9.97 -8.61 29.00; -9.01 -6.68 28.84; -1.43 -7.17 28.15; -2.47 -10.97 27.87; -0.97 -9.67 27.39; -3.55 -8.82 27.30; -2.47 -7.53 26.75; -8.55 -6.22 26.19; -3.46 -11.18 26.10; 0.03 -9.89 25.62; -1.41 -7.90 25.38; -9.01 -8.37 24.66; 0.03 -6.45 24.49; -1.49 -10.31 24.33; -3.91 -10.78 23.60; -2.48 -8.80 23.37; -0.95 -7.53 22.88; -8.55 -6.67 22.79; -9.98 -11.16 22.23; -1.03 -9.86 21.67; -3.45 -9.00 21.59; 0.03 -7.73 21.10; -3.90 -11.55 20.88; -8.99 -6.21 20.15; -2.47 -10.09 19.99; -1.50 -8.16 19.79; -8.95 -8.61 19.14; -2.50 -6.65 18.83; -3.43 -11.22 18.39; -1.03 -10.31 18.25; 0.05 -9.01 17.74; -1.02 -7.74 17.11; -8.48 -6.82 17.02; -2.51 -11.32 16.57; -3.73 -9.42 16.53; -1.42 -9.87 15.49; -2.49 -7.96 15.47; -1.50 -6.05 15.26; -8.95 -6.54 14.40; -0.10 -10.56 14.08; -3.63 -9.13 14.04; -1.38 -7.98 13.47; -10.02 -6.92 13.01; -3.41 -11.27 12.53; -0.96 -10.29 12.31; -2.69 -9.29 12.31; -9.00 -7.71 11.82; -8.51 -0.61 33.90; -7.19 -4.92 33.25; -6.53 -3.09 33.57; -8.81 -3.51 32.58; -7.52 -1.68 32.54; -5.92 -0.36 32.08; -1.06 -5.06 31.61; -9.88 -3.78 31.23; -0.99 -2.55 30.67; -8.46 -1.75 30.67; 0.02 -0.48 30.15; -8.87 -4.31 29.89; -1.52 -4.76 29.10; -7.47 -2.81 29.00; -6.51 -0.89 28.84; -8.94 -1.37 28.15; 0.03 -5.17 27.87; -8.49 -3.87 27.39; -1.05 -3.03 27.29; 0.03 -1.73 26.75; -6.04 -0.43 26.19; -0.96 -5.38 26.10; -7.48 -4.09 25.62; -8.92 -2.11 25.39; -6.50 -2.58 24.66; -7.48 -0.65 24.49; -9.00 -4.52 24.33; -1.41 -4.99 23.60; 0.03 -3.01 23.37; -8.47 -1.73 22.89; -6.05 -0.87 22.80; -7.48 -5.37 22.23; -8.54 -4.06 21.67; -0.95 -3.21 21.59; -7.48 -1.93 21.10; -1.39 -5.75 20.88; -6.48 -0.41 20.16; 0.03 -4.29 19.99; -9.01 -2.36 19.79; -6.44 -2.82 19.13; 0.01 -0.86 18.83; -0.93 -5.43 18.39; -8.55 -4.51 18.26; -7.46 -3.21 17.74; -8.53 -1.94 17.11; -5.97 -1.03 17.02; -0.02 -5.53 16.56; -1.22 -3.62 16.55; -8.94 -4.07 15.49; 0.01 -2.16 15.47; -9.02 -0.25 15.27; -6.45 -0.75 14.44; -7.61 -4.78 14.11; -1.14 -3.32 14.04; -8.89 -2.17 13.49; -7.51 -1.10 13.03; -0.88 -5.44 12.54; -8.43 -4.48 12.33; -0.14 -3.48 12.34; -6.50 -1.87 11.84; -6.00 -6.40 33.90; -4.68 -10.72 33.25; -4.03 -8.89 33.57; -6.30 -9.31 32.58; -5.01 -7.48 32.54; -3.41 -6.16 32.08; -8.57 -10.86 31.61; -7.38 -9.58 31.23; -8.51 -8.35 30.67; -5.96 -7.54 30.67; -7.49 -6.27 30.15; -6.37 -10.11 29.89; -9.03 -10.55 29.10; -4.97 -8.61 29.00; -4.00 -6.68 28.84; -6.43 -7.17 28.15; -7.48 -10.97 27.87; -5.98 -9.67 27.39; -8.56 -8.82 27.30; -7.48 -7.53 26.75; -3.54 -6.22 26.19; -8.47 -11.18 26.10; -4.98 -9.89 25.62; -6.42 -7.90 25.39; -4.00 -8.37 24.66; -4.98 -6.45 24.49; -6.50 -10.31 24.33; -8.92 -10.78 23.60; -7.48 -8.80 23.37; -5.96 -7.53 22.89; -3.54 -6.67 22.79; -4.97 -11.16 22.23; -6.04 -9.86 21.67; -8.46 -9.01 21.59; -4.98 -7.73 21.10; -8.91 -11.55 20.88; -3.98 -6.21 20.15; -7.48 -10.09 19.99; -6.51 -8.16 19.80; -3.93 -8.61 19.13; -7.50 -6.65 18.83; -8.44 -11.23 18.39; -6.04 -10.32 18.27; -4.96 -9.01 17.74; -6.03 -7.74 17.13; -3.46 -6.83 17.02; -7.53 -11.33 16.56; -8.72 -9.41 16.56; -6.43 -9.87 15.51; -7.50 -7.97 15.49; -6.50 -6.06 15.27; -3.94 -6.54 14.42; -5.09 -10.56 14.14; -8.65 -9.12 14.05; -6.37 -8.00 13.51; -5.01 -6.91 13.02; -8.42 -11.23 12.56; -5.96 -10.33 12.38; -7.66 -9.27 12.35; -4.03 -7.71 11.81; -4.90 -0.49 6.02; -4.90 -10.18 7.70; -4.89 -0.51 9.35; -4.89 -6.30 6.01; -4.89 -4.37 7.65; -4.89 -6.28 9.32; -3.24 -9.19 6.04; -3.22 -7.25 7.68; -3.19 -9.21 9.30; -1.55 -0.51 6.00; -1.54 -10.17 7.64; -1.56 -0.47 9.32; -3.21 -3.39 6.02; -3.22 -1.45 7.67; -3.25 -3.37 9.32; -1.55 -6.29 6.03; -1.57 -4.37 7.69; -1.55 -6.31 9.35; -9.89 -9.18 6.01; -9.89 -7.25 7.68; -9.91 -9.20 9.31; -8.23 -0.50 6.02; -8.24 -10.16 7.67; -8.23 -0.50 9.33; -9.91 -3.40 6.05; -9.91 -1.44 7.68; -9.90 -3.39 9.31; -8.23 -6.29 6.01; -8.22 -4.38 7.67; -8.23 -6.28 9.33; -6.56 -9.19 6.04; -6.57 -7.24 7.67; -6.58 -9.17 9.33; -6.56 -3.39 6.02; -6.55 -1.46 7.68; -6.54 -3.42 9.31"}, "run_times": ["structure search with the learned potential PET-MAD and D3 (312 atoms): 874 s on 16 vCPUs (Intel Xeon).", "r²SCAN+rVV10 relaxation of the stack in our DFT code (276 atoms): 1,106 s on 32 vCPUs (AMD EPYC).", "r²SCAN+rVV10 gating of the stack with frozen ions in our DFT code (276 atoms): 851 s on 60 vCPUs (Intel Xeon).", "r²SCAN+rVV10 gating of the stack with relaxed ions in our DFT code (276 atoms): 10,691 s on 60 vCPUs (Intel Xeon).", "r²SCAN+rVV10 dielectric response of the bulk crystal in our DFT code (12 atoms): 71 s on 16 vCPUs (AMD EPYC)."]}